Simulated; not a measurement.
{"step": "MoCp2* → Mo(cyclo[CCHCHCHCH])(Cp)* + H*", "abbreviations": {"Cp": "cyclopentadienyl, C5H5"}, "face": "Mo(111)", "about": "Part of a network of reactions for the thermal atomic layer deposition of Mo on itself. The slab was cut from the crystal at rev-vdW-DF2's lattice (a = 3.149 Å), and is 9.7 Å thick, with its lowest 50% of atoms held. In rev-vdW-DF2 its surface energy is 8% above that of the lowest face that was tried, (110). In rev-vdW-DF2's tests of this slab with Cl, CO and an adatom, a finer k-mesh than the energies' moved an energy of adsorption by up to 0.03 eV (1.5%), a wider cell (where the site was the same) by 0.010 eV (0.6%), and more held layers by 0.06 eV (3.7%), where the percentages are of those energies' mean size.", "method": "Plane-wave PAW DFT in our DFT code. rev-vdW-DF2 made the structures and vibrations, from starts that learned potentials proposed, and r²SCAN+rVV10, optB88-vdW and RPBE are single points on those structures. optB88-vdW is close kin to rev-vdW-DF2, so their agreement shows little, and RPBE has no dispersion, so it binds large fragments too weakly. A star marks what is adsorbed. Each fragment is alone in its cell on a clean face, where a film that grows is crowded and rough. Energies are electronic, with no zero-point energy unless they say so. The slab is Mo108, with its lowest 54 atoms held, in a cell of 1.55 nm² by 27.5 Å, with a dipole correction. Its k-mesh is 2×2 shifted for structures and 2×2 shifted for energies, which are extrapolated from a Gaussian smearing of 0.2 eV. Each energy had a search for lower electronic states. rev-vdW-DF2's also tested for a magnet, and the other methods have spin only where it found one. Wavenumbers are with the slab held still, so by the reduced mass the stretch of a bond to one of its atoms is too low, by up to about half where that atom is much the lighter. Reactants and products are each at their lowest found, and apart, from runs that aren't among those timed here. Atoms count as bonded within 1.22 times the sum of their covalent radii plus 0.1 Å, and hollows of different stacking aren't told apart.", "search": "The learned potential PET-MAD began 18 scans and 40 guesses with the bonds half made, and refined the lowest, which it also tried at 24 other places. Another learned potential climbed from 32 copies of the lowest tops. DFT tried 4 of the lowest paths, and a lower one may exist. Moves between sites and conformers are taken to be faster than the step. One calculator jumped between all these structures, which is the likely cause of any warning on its trajectory's energy.", "known_errors": ["Against 15 barriers of small molecules on Ru, Rh, Ir and NiAl, derived from measurements (three are those of functionals that match molecular beams, one of them RPBE), the mean absolute error was 0.41 eV (46% of the mean size) in rev-vdW-DF2, 0.50 (55%) in r²SCAN+rVV10, 0.35 (39%) in optB88-vdW and 0.16 (18%) in RPBE. On average rev-vdW-DF2 put the 7 from the gas 0.56 eV (77%) too low, the 5 splittings on the surface 0.29 eV (31%) too low and the 3 recombinations 0.28 eV (22%) too high. In rev-vdW-DF2, 29 differences between them of over 0.2 eV (0.87 on average) were 58% off, and 86% had the right sign. So rev-vdW-DF2 missed our pass mark (0.2 eV and 25%, with differences under 50% off and 85% right in sign). RPBE met it. Trends between faces are barely tested. No measured case had a halogen, a precursor or a large ligand, or was on Mo or a silicide.", "In all 26 whole reactions that were checked against tabulated enthalpies (of metal halides, carbonyls and RuO₄), all four methods put the way from the gaseous precursor to the film too far uphill, by a mean 1.6 to 1.9 eV a molecule (47% to 57% of the mean size). Their spread doesn't show this error, and how it's shared among the steps is unknown.", "A random 162 steps were searched again on PET-MAD alone, about three times as hard and from another seed. In rev-vdW-DF2 its top was over 0.1 eV lower (about 14% of a typical barrier) in 24, and that much higher in 11. Only 10 of the lower ones were converged saddles that lead to the products, and those were at most 0.5 eV lower.", "As a test of the program alone, VASP made r²SCAN+rVV10 single points on the same structures for 1099 steps of smaller fragments without spin. Its barriers differed from our DFT code's by a mean 0.004 eV (0.6% of their mean size), and by at most 0.03."], "outcome": "The top is a saddle that was converged on DFT's forces, with a negative curvature along its mode. DFT relaxations from its two sides gave the structures before and after it. Those could stop at 0.05 eV/Å, so either may be a shelf and no true minimum.", "top_above_the_reactants_eV": {"rev-vdW-DF2": 0.7, "r²SCAN+rVV10": 0.77, "optB88-vdW": 0.68, "RPBE": 0.71, "range": "0.09 eV, 13% of their mean size (0.09 eV without RPBE)"}, "reaction_energy_eV": {"rev-vdW-DF2": -0.33, "r²SCAN+rVV10": -0.42, "optB88-vdW": -0.37, "RPBE": -0.38, "range": "0.09 eV, 24% of their mean size (0.09 eV without RPBE)", "signs": "agree"}, "rates": {"about": "By transition-state theory, at kT/h over the highest in free energy of the top and the two sides, with no tunnelling, diffusion or count of equivalent paths. Where two fragments meet, a constant is per site, and is to be multiplied by both coverages. The adsorbate's atoms vibrate harmonically on a rigid slab, with imaginary modes and those under 50 cm⁻¹ raised to that, which understates the entropy of what is loosely bound.", "°C": [200, 300, 400], "forward": {"rev-vdW-DF2_zero_point_change_to_the_top_eV": -0.15, "rev-vdW-DF2_prefactor_over_the_top_at_300_°C_per_s": "1.6e+13", "log10_rate_constant_per_s": {"rev-vdW-DF2": [7.2, 8.3, 9.1], "r²SCAN+rVV10": [6.5, 7.7, 8.6], "optB88-vdW": [7.4, 8.5, 9.3], "RPBE": [7.1, 8.2, 9.1], "range": [0.9, 0.8, 0.7], "range_without_RPBE": [0.9, 0.8, 0.7]}}, "backward": {"rev-vdW-DF2_zero_point_change_to_the_top_eV": -0.04, "rev-vdW-DF2_prefactor_over_the_top_at_300_°C_per_s": "8.3e+12", "log10_rate_constant_per_s": {"rev-vdW-DF2": [2.3, 4.2, 5.5], "r²SCAN+rVV10": [0.6, 2.8, 4.4], "optB88-vdW": [2.1, 4.0, 5.4], "RPBE": [1.7, 3.7, 5.1], "range": [1.7, 1.4, 1.1], "range_without_RPBE": [1.7, 1.4, 1.1]}}}, "in_rev-vdW-DF2": {"apart": {"MoCp2*": "Mo to 7 Mo; C to 1 Mo (×7); C to 2 Mo (×2); H to 1 Mo", "Mo(cyclo[CCHCHCHCH])(Cp)*": "Mo to 7 Mo; C to 1 Mo (×7); C to 2 Mo (×2)", "H*": "H to 2 Mo"}, "along_the_path": {"before": {"eV_against_the_top_on_the_structures_mesh": -0.67, "parting_C8–H9_Å": 1.14, "bonded": "Mo to 7 Mo; C to 1 Mo (×7); C to 2 Mo (×2); H to 1 Mo"}, "top": {"eV_against_the_top_on_the_structures_mesh": 0.0, "parting_C8–H9_Å": 1.73, "bonded": "Mo to 7 Mo; C to 1 Mo (×7); C to 2 Mo (×2); H to 1 Mo"}, "after": {"eV_against_the_top_on_the_structures_mesh": -1.07, "parting_C8–H9_Å": 2.87, "bonded": "Mo to 7 Mo; C to 1 Mo (×7); C to 2 Mo (×2); H to 2 Mo"}}, "at_the_top": {"bonds_to_the_slab_Å": {"Mo1–Mo(s)": [2.5, 2.62, 2.65, 2.77, 3.03, 3.03, 3.08], "C2–Mo(s)": [2.54], "C6–Mo(s)": [2.55, 2.58], "C8–Mo(s)": [2.17, 2.22], "H9–Mo(s)": [1.78], "C10–Mo(s)": [2.41], "C12–Mo(s)": [2.35], "C14–Mo(s)": [2.37], "C16–Mo(s)": [2.38], "C18–Mo(s)": [2.42], "C20–Mo(s)": [2.4]}, "own_bonds_Å": {"Mo1–C2": 2.57, "Mo1–C4": 2.22, "C2–C4": 1.46, "C4–C6": 1.47, "C6–C8": 1.46, "C2–C10": 1.44, "C8–C10": 1.46, "C12–C14": 1.43, "C14–C16": 1.43, "C16–C18": 1.43, "Mo1–C20": 2.61, "C12–C20": 1.43, "C18–C20": 1.44}, "bader_charge_e": -1.42, "bader_charges_e": {"Mo1": 0.35, "C2": -0.21, "C4": -0.22, "C6": -0.23, "C8": -0.37, "C10": -0.17, "C12": -0.12, "C14": -0.16, "C16": -0.12, "C18": -0.17, "C20": -0.2}, "work_function_eV": {"clean": 4.27, "with_it": 3.87}, "d_band_centre_of_the_bonded_atoms_when_clean_eV": -0.16, "largest_move_of_a_slab_atom_Å": 0.37, "wavenumbers_cm-1": "809i 72 87 94 117 139 163 173 182 200 233 240 256 272 312 349 377 557 560 576 603 667 688 725 745 749 755 773 791 800 819 825 837 841 939 947 979 985 1008 1016 1038 1047 1087 1109 1204 1232 1245 1300 1312 1327 1339 1386 1394 1601 2904 3053 3062 3076 3079 3087 3114 3131 3137", "structure_Å": "Mo1 0.00 0.00 0.91; C2 -2.03 0.23 2.48; H3 -2.00 1.10 3.14; C4 -1.13 -0.91 2.59; H5 -0.49 -1.10 3.46; C6 -1.75 -1.97 1.79; H7 -1.46 -3.04 1.90; C8 -3.10 -1.59 1.39; H9 -4.43 -2.53 1.98; C10 -3.22 -0.20 1.79; H11 -4.18 0.33 1.84; C12 2.26 2.55 2.32; H13 1.97 3.60 2.29; C14 3.58 2.04 2.18; H15 4.49 2.64 2.08; C16 3.52 0.62 2.29; H17 4.37 -0.06 2.21; C18 2.18 0.25 2.58; H19 1.85 -0.76 2.83; C20 1.38 1.45 2.59; H21 0.35 1.55 2.92; Mo(s) 0.07 0.00 -1.59; Mo(s) 2.27 -1.34 -0.68; Mo(s) 0.03 2.58 -0.67; Mo(s) -2.23 -1.35 -0.64; Mo(s) 0.05 -2.64 0.07; Mo(s) -2.18 1.25 0.16; Mo(s) 2.27 1.24 0.37; Mo(s) -4.57 -2.68 0.21"}}, "notes": ["Whatever has over nine atoms other than H is in a wider cell than the rest. Each energy is taken against its own cell's clean slab."], "doubts": ["Some of these results are doubtful; see the notes after them."], "notes_on_the_results": {"doubts": ["MoCp2* has a ring that lies on the slab, and holds its Mo by only one carbon, so it's well on the way to splitting.", "Mo(cyclo[CCHCHCHCH])(Cp)* has a ring that lies on the slab, and holds its Mo by only one carbon, so it's well on the way to splitting."]}, "run_times": ["a search for a fragment's poses with the learned potential PET-MAD (129 atoms): 2,123 s on 16 vCPUs (Intel Xeon).", "a search for a step's saddles with the learned potential PET-MAD (129 atoms): 3,340 s on 16 vCPUs (Intel Xeon).", "rev-vdW-DF2 search for a saddle and its ends in our DFT code, with the learned potential PET-MAD choosing the steps, 2 runs (129 atoms): 2,512 to 3,325 s each on 16 vCPUs (AMD EPYC).", "rev-vdW-DF2 relaxation of a slab in our DFT code (108 atoms): 110 s on 16 vCPUs (AMD EPYC).", "rev-vdW-DF2 single point on a slab in our DFT code, with a search for lower electronic states, 3 runs (108 to 129 atoms): 54 to 2,417 s each on 16 vCPUs (AMD EPYC, Intel Xeon).", "r²SCAN+rVV10 single point on a slab in our DFT code, with a search for lower electronic states, 2 runs (108 to 129 atoms): 330 to 596 s each on 16 vCPUs (Intel Xeon).", "optB88-vdW single point on a slab in our DFT code, with a search for lower electronic states, 2 runs (108 to 129 atoms): 64 to 149 s each on 16 vCPUs (AMD EPYC, Intel Xeon).", "RPBE single point on a slab in our DFT code, with a search for lower electronic states, 2 runs (108 to 129 atoms): 70 to 236 s each on 16 vCPUs (AMD EPYC, Intel Xeon).", "searches for saddles and their ends with a learned potential, and not DFT (129 atoms): 26 s on one shared H100.", "rev-vdW-DF2 force constants of an adsorbate by finite differences in our DFT code, 4 runs (129 atoms): 2,341 to 5,491 s each on 16 vCPUs (Intel Xeon)."]}